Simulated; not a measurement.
{"formula": "C6H2O2N2Cl2", "space_group": "P-1", "property": "spin–orbit splittings at the band edges", "method": {"name": "r²SCAN with spin–orbit coupling", "program": "dft", "known_error": "In our tests on 11 semiconductors with no atom heavier than tellurium, r²SCAN's split-off energies were typically 5% under the measured ones (in Carrier and Wei, arXiv:cond-mat/0403409), while its gaps are usually too narrow, and its spin splittings have had only one test against measurement (Sakano et al., arXiv:1205.3005)."}, "notes": ["The bands, and so the gap, were made self-consistent with spin–orbit coupling, with no atom moved.", "The crystal has an inversion, which with time reversal keeps every level twofold, so no band's spins are split.", "Coordinates of k are in the reciprocal axes of the conventional cell."], "caution": "The crystal's structure or ground state is in some doubt; see the notes after the results.", "values": {"r²SCAN_gap_without_the_coupling_eV": 1.85, "r²SCAN_gap_with_the_coupling_eV": 1.85, "valence_top_at": "near k = (−0.35, 0.56, 0.19)", "conduction_bottom_at": "zone-boundary point k = (0, 0.5, 0)", "valence_spin_splitting_meV": 0, "valence_spin_splitting_coefficient_α_eV_Å": 0, "conduction_spin_splitting_meV": 0, "conduction_spin_splitting_coefficient_α_eV_Å": 0}, "structure": {"cell": {"a": 7.157, "b": 7.551, "c": 8.102, "alpha": 91.95, "beta": 110.02, "gamma": 115.98}, "sites": [["C", "2i", 0.0273, 0.2639, 0.3944], ["C", "2i", 0.0364, 0.2873, 0.0921], ["C", "2i", 0.1273, 0.3677, 0.2801], ["C", "2i", 0.1619, 0.9202, 0.6838], ["C", "2i", 0.1637, 0.9014, 0.9843], ["C", "2i", 0.2562, 0.0016, 0.8718], ["H", "2i", 0.2449, 1.0059, 0.602], ["H", "2i", 0.4068, 0.1473, 0.9265], ["O", "2i", 0.3313, 0.5699, 0.1434], ["O", "2i", 0.4527, 0.6774, 0.4491], ["N", "2i", 0.1594, 0.4081, 0.0126], ["N", "2i", 0.3115, 0.5456, 0.3165], ["Cl", "2i", 0.1357, 0.3653, 0.6197], ["Cl", "2i", 0.2828, 0.9959, 0.2121]], "relaxed_in": "r²SCAN+rVV10", "starting_structure": "a measured one from the Crystallography Open Database"}, "ground_state": {"method": "r²SCAN+rVV10", "program": "dft", "energy_above_hull_meV_per_atom": 544, "magnetic_order": "none"}, "notes_on_the_results": {"notes": ["Without the coupling, neither edge is a threefold level that lies clear of the other bands, so no split-off energy is given.", "The remaining notes are on the crystal's structure and ground state.", "In our tests on crystals of molecules, so narrow a gap in r²SCAN+rVV10 was typically 25 to 40% narrower than HSE06's, which may itself be too narrow."]}, "run_times": {"this_property": ["r²SCAN single point, 2 runs (28 atoms): 4 s (36 k-points) and 10 s (120 k-points) on 16 vCPUs (AMD EPYC).", "r²SCAN single point with band energies, 3 runs (28 atoms, 36 k-points): from 6 s (bands at 31 k-points) to 24 s (bands at 126 k-points) on 16 vCPUs, summing to 36 s.", "r²SCAN+SOC single point with band energies (28 atoms, 36 k-points, with a search for the band edges over many further k-points): 15 s on 16 vCPUs (AMD EPYC).", "Together these used 17 vCPU-minutes."]}}